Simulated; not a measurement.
{"formula": "Cs4AgSb2Cl12", "space_group": "R-3m", "property": "relaxed structure and formation energy", "method": {"name": "r²SCAN+rVV10", "program": "dft"}, "notes": ["A learned potential took the relaxation's first steps, and DFT finished it. No distortion of lower symmetry was looked for, except any that an order of spins or orbitals brings, so the crystal may be unstable against one.", "The values with spin–orbit coupling rest on a further run, with no atom moved. All the others leave it out.", "The hull is built from a list of measured and predicted phases of these elements, in the same method. Most of those were relaxed by a learned potential and then loosely by DFT, which in a few left the potential's cell as it was.", "In our tests the cohesive energies of 22 transition metals missed by 0.4 eV per atom on average, and a compound carries its elements' errors in proportion.", "The states at the Fermi level are averaged over about 0.1 eV.", "A label such as Cs1 counts that element's sites, in the structure's order.", "The formation energy is relative to bcc Cs, fcc Ag, rhombohedral Sb and Cl₂ molecules.", "Our list of phases has no other structure of this formula, so none was compared."], "caution": "Some of these results are doubtful; see the notes after them.", "values": {"formation_energy_eV_per_atom": -1.653, "energy_above_hull_meV_per_atom": 0, "cohesive_energy_eV_per_atom": 3.11, "band_gap_eV": 0.0, "states_at_fermi_level_per_eV_per_atom": 0.24, "unenhanced_sommerfeld_coefficient_mJ_per_K2_per_mol_of_atoms": 0.56, "density_g_per_cm3": 3.78, "volume_Å3_per_atom": 30.24, "magnetic_order": "none", "formation_energy_with_spin_orbit_eV_per_atom": -1.648, "band_gap_with_spin_orbit_eV": 0.0, "states_at_fermi_level_with_spin_orbit_per_eV_per_atom": 0.24, "dimensions_of_bonding": 3, "is_polar": false, "nearest_neighbours_Å": {"Sb–Cl": 2.51, "Ag–Cl": 2.61, "Cs–Cl": 3.67}, "neighbours": {"Cs1": "12 Cl (6 at 3.67 and 6 at 3.71 Å) [CsCl₁₂ cuboctahedron]", "Cs2": "12 Cl (6 at 3.70 and 6 at 3.73 Å) [CsCl₁₂ cuboctahedron]", "Ag": "6 Cl at 2.61 Å [AgCl₆ octahedron]", "Sb": "6 Cl (3 at 2.51 and 3 at 2.69 Å) [SbCl₆ octahedron]", "Cl1": "1 Sb at 2.51 Å and 4 Cs (1 at 3.67, 2 at 3.71 and 1 at 3.73 Å)", "Cl2": "1 Ag at 2.61 Å, 1 Sb at 2.69 Å (Ag–Cl–Sb 179°) and 4 Cs (1 at 3.67, 2 at 3.70 and 1 at 3.73 Å)"}, "lowest_mixture_of_other_formulas": [{"formula": "Cs2AgSbCl6", "space_group": "Fm-3m", "share_of_atoms": 0.526, "formation_energy_eV_per_atom": -1.586, "structure_is_from": "the Materials Project"}, {"formula": "Cs2SbCl6", "space_group": "I4_1/amd", "share_of_atoms": 0.474, "formation_energy_eV_per_atom": -1.7, "structure_is_from": "the Materials Project"}], "energy_above_that_mixture_meV_per_atom": -13}, "structure": {"cell": {"a": 7.41, "c": 36.246}, "sites": [["Cs", "6c", 0, 0, 0.1249], ["Cs", "6c", 0, 0, 0.3752], ["Ag", "3a", 0, 0, 0], ["Sb", "6c", 0, 0, 0.2473], ["Cl", "18h", 0.1617, 0.8383, 0.2083], ["Cl", "18h", 0.1647, 0.8353, 0.958]], "relaxed_in": "r²SCAN+rVV10", "before_relaxation": {"source": "a guess, made by putting other elements into another crystal's structure, and relaxing or resizing it with learned potentials", "space_group": "R-3m", "cell": {"a": 7.524, "c": 36.68}, "sites": [["Cs", "6c", 0, 0, 0.1246], ["Cs", "6c", 0, 0, 0.3743], ["Ag", "3a", 0, 0, 0], ["Sb", "6c", 0, 0, 0.2481], ["Cl", "18h", 0.1585, 0.8415, 0.2089], ["Cl", "18h", 0.1644, 0.8356, 0.9583]]}}, "notes_on_the_results": {"notes": ["Through its 6 Cl, Ag shares corners with 6 Sb. Through its 6 Cl, Sb shares corners with 3 Ag. That count leaves out Cs.", "The relaxed crystal is itself among the listed phases, one built by analogy with a form of Cs₄CuSb₂Cl₁₂.", "No lower state came from starting with parallel spins. The first, coarse run had moments, which died in the relaxation.", "Its Fermi level lies about 0.2 eV below a gap of about 2.4 eV, with 1 hole between them for every 19 atoms.", "In our runs, under 1% of the halogen-rich crystals that began from a measured structure were metals without moments. So the real crystal may distort, split its valences or take moments, and have a gap, though HSE06 seldom opened one in such a metal's own structure."], "on_the_method": {"known_error": "On compounds with a large volume per atom in our tests, it missed measured formation enthalpies by 0.06 eV per atom and volumes by 1.7% on average. Its competing phases and elements may have used any of our builds. Put on one zero, their energies agreed within 0.13 meV per atom in nine of ten, but about one magnetic run in fifty ended in another state."}}, "run_times": {"relaxation_and_ground_state": ["The learned potential PET-MAD, first guess at the structure, which DFT may not use (19 atoms): 10 s on 4 vCPUs (Intel Xeon).", "r²SCAN+rVV10 single point, 2 runs (19 atoms): 11 s (32 k-points, light settings) and 18 s (25 k-points, spin-polarised) on 4 vCPUs (AMD EPYC).", "r²SCAN+rVV10 single point, 3 runs (19 atoms): from 8 s (32 k-points, spin-polarised, light settings) to 13 s (196 k-points) on 16 vCPUs (AMD EPYC), summing to 29 s.", "r²SCAN+rVV10 relaxation, 2 runs (19 atoms, 64 k-points, spin-polarised, 7 steps): 20 to 26 s each on 16 vCPUs (AMD EPYC).", "r²SCAN+rVV10 single point with band energies (19 atoms, 108 k-points, bands at 48 k-points): 21 s on 16 vCPUs (AMD EPYC).", "r²SCAN+rVV10 single point with density of states (19 atoms, 32 k-points, 256-point k-mesh for the density of states): 18 s on 16 vCPUs (Intel Xeon).", "r²SCAN+rVV10+SOC single point with density of states (19 atoms, 32 k-points, 256-point k-mesh for the density of states): 23 s on 16 vCPUs (AMD EPYC).", "Together these used 39 vCPU-minutes."]}}